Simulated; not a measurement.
{"formula": "Cu6GeWS8", "space_group": "P6_3mc", "property": "large polarons", "method": {"name": "r²SCAN, by Fröhlich's model and Feynman's solution of it, from the band masses, the Born charges and the vibrations at Γ", "program": "dft", "known_error": "In our tests on six simple semiconductors and halides, the electrons' coupling lay within 20% of the value that follows from measurements in five (listed by Devreese, arXiv:cond-mat/0004497) and was half of it in CuCl (whose measured phonon we took from memory), and holes, edges of d or f bands and compounds of Pb, Bi or Po weren't tested."}, "notes": ["Spin–orbit coupling is left out. Where an edge is made of the levels of W, other than s levels, it can change that carrier's mass severalfold, and the other values change with the mass.", "Masses are in electron masses, at the polar phonons' energy from each band edge, and α is the Fröhlich coupling. The model leaves out short-range forces, which can trap a carrier whatever its α.", "The remaining notes are on the crystal's structure and ground state.", "r²SCAN puts Cu's and Ag's filled d levels too high, so such a compound's gap is typically 0.6 to 1.1 eV too narrow, and can close."], "caution": "Some of these results are doubtful; see the notes after them.", "values": {"electron_frohlich_coupling": 0.162, "electron_polaron_binding_meV": 5.9, "electron_polaron_mass_m_e": 0.31, "hole_frohlich_coupling": 0.333, "hole_polaron_binding_meV": 12, "hole_polaron_mass_m_e": 1.5, "mean_longitudinal_polar_phonon_meV": 36}, "structure": {"cell": {"a": 7.516, "c": 12.354}, "sites": [["Cu", "6c", 0.1615, 0.8385, 0], ["Cu", "6c", 0.4968, 0.5032, 0.2487], ["Ge", "2a", 0, 0, 0.2471], ["W", "2b", "1/3", "2/3", 0.8762], ["S", "2a", 0, 0, 0.429], ["S", "2b", "1/3", "2/3", 0.6938], ["S", "6c", 0.164, 0.836, 0.1851], ["S", "6c", 0.4969, 0.5031, 0.9363]], "relaxed_in": "r²SCAN", "starting_structure": "a measured one from the Crystallography Open Database"}, "ground_state": {"method": "r²SCAN", "program": "dft", "energy_above_hull_meV_per_atom": 0, "magnetic_order": "none"}, "notes_on_the_results": {"notes": ["ε∞ is 7.17 and ε₀ is 8.03, and 1/ε∞ − 1/ε₀, as a mean over directions, is 0.0149. The longitudinal polar modes that screen most lie between 19 and 53 meV.", "Electrons: the conductivity mass is 0.30, and α uses ⟨√m⟩² = 0.30. Summed over the polar modes, α is 0.16, and with a mean phonon of 36 meV the length √(ħ/2mω) is 18.7 Å. The polaron is bound by 5.9 meV, and its mass is 0.31.", "Holes: the conductivity mass is 1.5, and α uses ⟨√m⟩² = 1.3, over 3 bands. Summed over the polar modes, α is 0.33, and with a mean phonon of 36 meV the length √(ħ/2mω) is 9.2 Å. The polaron is bound by 12.1 meV, and its mass is 1.5. By direction and band, the masses run from about 0.20 to 2.3 or more, so one mass stands for them only roughly.", "With so narrow a calculated gap, ε∞ and a light band's mass can be far off, and the polarons' values with them."]}, "run_times": {"this_property": ["r²SCAN DFPT Γ-point phonons, permittivity and Born charges with their ground state (32 atoms, 48 k-points, further k-points of its own for the field's response): 6.5 min on 16 vCPUs (Intel Xeon).", "r²SCAN single point with band energies, 2 runs (32 atoms, 18 k-points): 10 s (bands at 10 k-points) and 81 s (bands at 42 k-points) on 16 vCPUs.", "Together these used 2.1 vCPU-hours."]}}